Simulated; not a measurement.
{"formula": "La2Ir5Ge3", "space_group": "Ibam", "property": "electric field gradients and quadrupole couplings", "method": {"name": "r²SCAN", "program": "dft", "known_error": "These runs use's own PAW data, which differ from the ground state's."}, "notes": ["The gradients are for atoms at rest. Vzz is the tensor's principal value of largest size. A coupling is the size of eQVzz/h, for the isotope's tabulated quadrupole moment Q (Stone, IAEA, INDC(NDS)-0833, 2021). A site's number counts its element's sites in the structure's order.", "Spin–orbit coupling is left out, which can move the gradients at and beside Ir. In our tests it moved some heavy elements' by next to nothing, and Bi's in Bi₂Se₃ by over half."], "caution": "Some of these results are doubtful; see the notes after them.", "structure": {"cell": {"a": 9.902, "b": 12.89, "c": 5.877}, "sites": [["La", "8j", 0.2341, 0.3647, 0], ["Ir", "4a", 0, 0, 0.25], ["Ir", "8g", 0, 0.2207, 0.25], ["Ir", "8j", 0.1135, 0.6279, 0], ["Ge", "4b", 0.5, 0, 0.25], ["Ge", "8j", 0.1415, 0.1086, 0]], "relaxed_in": "r²SCAN", "starting_structure": "a calculated one from the Alexandria database"}, "values": {"sites": {"La": {"Vzz_1e21_V_per_m2": 8.02, "asymmetry": 0.37, "isotope": "139La", "quadrupole_coupling_size_MHz": 40.0, "highest_NQR_line_MHz": 8.45}, "Ir1": {"Vzz_1e21_V_per_m2": 14.7, "asymmetry": 0.57, "Vzz_axis": "along a", "isotope": "191Ir", "quadrupole_coupling_size_MHz": 289, "highest_NQR_line_MHz": 152}, "Ir2": {"Vzz_1e21_V_per_m2": 19.3, "asymmetry": 0.05, "Vzz_axis": "at 62° to its shortest bond (to Ge)", "isotope": "191Ir", "quadrupole_coupling_size_MHz": 382, "highest_NQR_line_MHz": 191}, "Ir3": {"Vzz_1e21_V_per_m2": -15.2, "asymmetry": 0.51, "Vzz_axis": "at 36° to its shortest bond (to Ge)", "isotope": "191Ir", "quadrupole_coupling_size_MHz": 300, "highest_NQR_line_MHz": 156}, "Ge1": {"Vzz_1e21_V_per_m2": 4.52, "asymmetry": 0.37, "isotope": "73Ge", "quadrupole_coupling_size_MHz": 21.4, "highest_NQR_line_MHz": 3.53}, "Ge2": {"Vzz_1e21_V_per_m2": -5.61, "asymmetry": 0.02, "isotope": "73Ge", "quadrupole_coupling_size_MHz": 26.6, "highest_NQR_line_MHz": 4.43}}}, "ground_state": {"method": "r²SCAN", "program": "dft", "energy_above_hull_meV_per_atom": 51, "magnetic_order": "none"}, "notes_on_the_results": {"notes": ["By Löwdin's projections in the DFT code, Ir1's d orbitals hold 8.09 electrons, and dxy + dx²−y² − (dxz + dyz)/2 − dz² is −0.16, with z along the axis of Vzz; Ir2's d orbitals hold 8.03 electrons, and dxy + dx²−y² − (dxz + dyz)/2 − dz² is −0.17, with z along the axis of Vzz; Ir3's d orbitals hold 8.06 electrons, and dxy + dx²−y² − (dxz + dyz)/2 − dz² is +0.04, with z along the axis of Vzz. These counts move charge from anions to cations, so they compare only between sites with like neighbours, and to about 0.03 electron. A positive imbalance makes Vzz more positive, but uneven p orbitals, which aren't counted, often outweigh it.", "The gradient at Ir1, Ir2 and Ir3 is less sure than the known error says.", "At La, Ge1 and Ge2, a coarser mesh of k-points may change the gradient by up to a quarter, or by 0.04 × 10²¹ V/m² where it is small."]}, "run_times": {"this_property": ["r²SCAN single point with electric field gradients (20 atoms, 540 k-points): 2.4 min on 16 vCPUs (Intel Xeon).", "r²SCAN single point with electric field gradients on a coarser k-mesh as a check (20 atoms, 288 k-points): 71 s on 4 vCPUs (Intel Xeon).", "r²SCAN single point (20 atoms, 288 k-points): 22 s on 16 vCPUs (AMD EPYC).", "Together these used 48 vCPU-minutes."]}}